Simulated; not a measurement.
{"formula": "SrZnCr2O8", "space_group": "R-3", "property": "surface energy and band edges", "of": {"face": "(2 -1 -1 6)", "termination": "2 O (out of SrZnO8), with half a plane of Cr at 0.92 Å, SrZnO6 (out of SrZnO8) at 1.98 Å and 2 Cr at 2.98 Å beneath it as cut"}, "method": {"name": "r²SCAN on a slab", "program": "dft"}, "notes": ["The cut isn't flat, but goes round some atoms.", "The cut breaks 10.8 Sr–O (2.86 Å) and 8.1 Zn–O (2.08 Å) bonds per nm², for the two new faces together.", "The slab is bare and stoichiometric. A learned potential (PET-OMat) chose its cut and starting positions, from which r²SCAN relaxed it, with its middle held.", "The remaining notes are on the crystal's structure and ground state.", "In a chromate or an alkali metal's vanadate, the gap in r²SCAN can be too wide, as four were by 15 to 23% in our tests."], "caution": "Some of these results are doubtful; see the notes after them.", "structure": {"cell": {"a": 4.942, "c": 21.177}, "sites": [["Sr", "3a", 0, 0, 0], ["Zn", "3b", 0, 0, 0.5], ["Cr", "6c", 0, 0, 0.2468], ["O", "6c", 0, 0, 0.3241], ["O", "18f", 0.0033, 0.3198, 0.2246]], "relaxed_in": "r²SCAN", "starting_structure": "a calculated one from the Alexandria database", "slab": {"atoms": 72, "thickness_A": 12.1, "surface_cell": {"a": 8.56, "b": 9.08, "gamma": 71.7}}}, "values": {"surface_energy_J_per_m2": null, "ionisation_energy_eV": null, "electron_affinity_eV": null}, "ground_state": {"method": "r²SCAN", "program": "dft", "energy_above_hull_meV_per_atom": 55, "magnetic_order": "none"}, "notes_on_the_results": {"notes": ["More than 3.5 Å below the face, neighbouring atoms move 0.5 Å against each other as the slab relaxes, so it may no longer be a piece of this crystal. So its figures are unreliable, and none is given as a value."], "on_the_method": {"known_error": "None applies, since it gives no value."}}, "run_times": {"this_property": ["The learned potential PET-OMat, first guess at the structure, which DFT may not use (12 atoms): 16 s on 4 vCPUs (AMD EPYC).", "The learned potential PET-OMat, screening and relaxations of candidate slabs, 3 runs (at most 128 atoms): from 2.2 min (1 face) to 7.7 min (15 faces) on 16 vCPUs, summing to 13 min.", "r²SCAN relaxation in a fixed cell, 6 runs (cell with vacuum): from 26 s (72 atoms, 4 k-points, 6 steps) to 92 s (72 atoms, 8 k-points, 6 steps) on 16 vCPUs, summing to 5.8 min.", "r²SCAN single point, 8 runs (cell with vacuum): from 8 s (48 atoms, 6 k-points) to 92 s (144 atoms, 6 k-points) on 16 vCPUs, summing to 6.0 min.", "r²SCAN single point, 3 runs (12 atoms): from 16 s (108 k-points) to 28 s (102 k-points) on 4 vCPUs (Intel Xeon), summing to 61 s.", "r²SCAN single point with band energies, 2 runs (cell with vacuum): 78 s (72 atoms, 15 k-points, bands at 22 k-points) and 3.6 min (144 atoms, 6 k-points, bands at 17 k-points) on 16 vCPUs (Intel Xeon).", "r²SCAN single point with band energies, 2 runs (12 atoms, bands at 1 k-point): 7 s (81 k-points) and 7 s (49 k-points) on 4 vCPUs (Intel Xeon).", "HSE06 single point with band energies (12 atoms, 81 k-points, bands at 3 k-points): 30 s on 16 vCPUs (Intel Xeon).", "HSE06 single point, 2 runs (cell with vacuum): 1.7 min (48 atoms, 6 k-points) and 4.0 min (96 atoms, 2 k-points) on 16 vCPUs (Intel Xeon).", "Together these used 9.6 vCPU-hours.", "These runs were for 4 cuts of its faces together."]}}